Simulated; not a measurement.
{"formula": "Y2MgRh3Ge4", "space_group": "P-4m2", "property": "orbital make-up of the electronic states", "method": {"name": "r²SCAN, with Löwdin's projections of the states", "program": "our DFT code", "known_error": "In our tests on 61 crystals, our DFT code and VASP agreed within 0.05 eV on a centre and 1 point on a share nine times in ten, but another choice of orbitals often changes a share by 10 to 60% of itself, and typically moves a centre by 0.1 eV, or by 0.3 for an early metal's d and 0.7 for a metal's p."}, "notes": ["Our DFT code projects the states on free atoms' orbitals, made orthogonal by Löwdin's method, and our own script averages over energy, so counts and shares are approximate.", "A shell's centre is the mean energy of the middle 80% of its filled states, over all its element's atoms, and its marks are the means around their 10% and 90% points. Its count includes its share of the bonds, so a formally empty shell has one too.", "Energies are from the Fermi level, and states are counted down to −12 eV, or −17 for Y 4d, Ge 4s and Ge 4p. A shell may have gaps between its marks, so its centre is a mean and needn't be a level. Weight in a distant band can pull a mark far out, and the centre too.", "Densities of states are of both spins, and are converged to about 5%, except beside narrow peaks and in dips. Those at the Fermi level are averaged over about 0.1 eV, so beside a steep edge they take in its tail.", "The rest of the states lies in shells that aren't named, such as most elements' outer s, or in no orbital, as between the atoms. Most metals' empty p shells aren't projected on, so their neighbours' counts and shares take in part of that weight.", "The d shell of Y is wide enough to take in part of the neighbours' states, so its weight in the filled states and at the Fermi level can be too high."], "values": {"filled_shells": {"Y 4d": {"electrons_per_atom": 2.0, "centre_eV": -2.38, "lower_mark_eV": -7.6, "upper_mark_eV": -0.3}, "Rh 4d": {"electrons_per_atom": 8.4, "centre_eV": -2.75, "lower_mark_eV": -4.9, "upper_mark_eV": -1.0}, "Ge 4s": {"electrons_per_atom": 1.4, "centre_eV": -9.18, "lower_mark_eV": -10.8, "upper_mark_eV": -5.2}, "Ge 4p": {"electrons_per_atom": 3.0, "centre_eV": -3.29, "lower_mark_eV": -5.9, "upper_mark_eV": -0.6}}, "states_at_the_fermi_level_per_eV_per_atom": 0.51, "mean_states_per_eV_per_atom_in_ranges_from_the_fermi_level": {"−1.5 to 0 eV": 0.65, "−0.3 to 0 eV": 0.53, "0 to 0.3 eV": 0.44, "0 to 1.5 eV": 0.35}, "shares_at_the_fermi_level_percent": {"Rh 4d": 34, "Ge 4p": 32, "Y 4d": 25, "Ge 4s": 2, "the rest": 6}, "states_at_the_fermi_level_per_eV_per_atom_of_its_element": {"Y 4d": 0.64, "Rh 4d": 0.59, "Ge 4s": 0.027, "Ge 4p": 0.41}}, "structure": {"cell": {"a": 4.166, "c": 10.492}, "sites": [["Y", "2g", 0, 0.5, 0.2618], ["Mg", "1a", 0, 0, 0], ["Rh", "1b", 0.5, 0.5, 0], ["Rh", "2g", 0, 0.5, 0.6218], ["Ge", "1c", 0.5, 0.5, 0.5], ["Ge", "1d", 0, 0, 0.5], ["Ge", "2g", 0, 0.5, 0.8513]], "relaxed_in": "r²SCAN", "starting_structure": "a calculated one from the Alexandria database"}, "ground_state": {"method": "r²SCAN", "program": "our DFT code", "energy_above_hull_meV_per_atom": 77, "magnetic_order": "none"}, "notes_on_the_results": {"notes": ["Within 1.5 eV of the Fermi level the density of states, per eV and atom and averaged over about 0.1 eV, is highest (0.76) at −0.70 eV. Within 1.5 eV of the Fermi level it is lowest (0.28) at +1.25 eV."]}, "run_times": {"this_property": ["Our DFT code, r²SCAN single point with density of states (10 atoms, 324 k-points, 1,792-point k-mesh for the density of states): 31 s on 16 vCPUs (AMD EPYC)."]}}